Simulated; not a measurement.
{"material": "amorphous Ge₃₄As₃₀Se₃₆", "family": "selector and phase-change alloys", "design": {"base": "Se", "second": "As", "second_percent": 30, "third": "Ge", "third_percent": 34, "fourth": null, "fourth_percent": 0}, "nominal_atomic_percent": {"As": 30.0, "Ge": 34.0, "Se": 36.0}, "method": "One cell of this glass, which learned potentials quenched from the melt and DFT then relaxed. One cell's values scatter about the glass's. The melts were cooled under a load, which was chosen to bring six trial glasses near their measured densities. So fast a quench leaves more disorder than a real glass has, and the composition may really crystallise or unmix. VASP then calculated the cells in r²SCAN+rVV10 at one k-point, without spin. A cell counts as relaxed if no force is over 0.15 eV/Å. A learned potential proposes how the ions follow a strain or a field, and directions in which it slides are pinned. That can leave one cell's modulus a fifth too high. The moduli are Voigt's averages, an upper bound. Neighbours are counted within 0.4 Å of the sum of their covalent radii but not across four-membered rings, and their means are over the atoms. The mean bond length averages each kind of bond's median. The formation energy is from the elements' crystals and molecules, whose runs had their own cutoff and k-meshes, with no correction. The electrons' responses are plain r²SCAN's. The spectrum is of independent electrons on a finer mesh, with the empty bands raised by HSE06's shift. Tauc's line is fitted where α is 100,000 to 400,000 per cm. The index is at 1550 nm, from that spectrum alone. The index leaves out the defects' absorption, below the Tauc gap or under 0.25 eV in r²SCAN. A nearly gapless cell's index can be a fifth from the others'.", "check_against_measurements": {"summary": "Against measurements on chalcogenide films and glasses, this method's mean error, and its root-mean-square error in a change, were: density 3% low and 4% (32 cases, and 1 with no value); Young's modulus 14% low and 20% (32 cases); index 7% high and 11% (18 cases); dielectric constant κ 4% high and 24% (8 cases, and 2 with no value); Tauc gap 22% low and 29% (27 cases). Over amorphous materials of all sorts, they were 1% high and 2% for 50 bond lengths, and 1% high and 13% for 53 coordination numbers. Between like materials the Tauc gap did no better than predicting no change. There were too few cases to judge dielectric constant κ. No formation energy or thermal conductivity was compared.", "properties": {"density": {"bar": "met", "least_change_taken_as_resolved": "10%"}, "Young's modulus": {"bar": "missed, with an error in a change of 20%, against a bar of 13% and 44% for predicting no change", "least_change_taken_as_resolved": "22%"}, "refractive index": {"bar": "missed, with an error in a change of 11%, against a bar of 3.5% and 22% for predicting no change", "least_change_taken_as_resolved": "13%"}, "mean bond length": {"bar": "missed, with an error in a change of 2.7% among films, against a bar of 2% and 22% for predicting no change", "least_change_taken_as_resolved": "4%"}, "mean coordination number": {"bar": "missed, with an error in a change of 13% (15% among films), against a bar of 10% and 69% for predicting no change", "least_change_taken_as_resolved": "17%"}}, "failed": {"Tauc gap, between like materials": "an error in a change of 29%, against a bar of 9% and 24% for predicting no change"}}, "atoms_in_the_cell": {"As": 30, "Ge": 34, "Se": 36}, "density_g_per_cm3": 4.694, "youngs_modulus_gpa": 26.892, "mean_coordination": 3.0, "mean_bond_length_angstrom": 2.453, "formation_energy_ev_per_atom": -0.043, "static_dielectric_constant": 14.337, "refractive_index": 3.484, "tauc_gap_ev": 0.986, "bulk_modulus_gpa": 21.204, "shear_modulus_gpa": 10.434, "electronic_dielectric_constant": 10.526, "hse06_gap_between_levels_at_gamma_ev": 0.766, "failures": [], "structure_from_the_learned_potential": {"cubic_cell_side_angstrom": 13.968, "positions_angstrom": {"As": [[0.579, 5.912, 0.707], [11.575, 1.788, 5.558], [3.922, 7.378, 13.832], [4.47, 6.2, 3.192], [3.502, 8.282, 2.167], [6.72, 7.307, 3.213], [7.167, 6.349, 0.938], [9.534, 3.073, 6.01], [4.483, 6.572, 10.589], [8.49, 8.316, 10.542], [13.031, 7.831, 0.334], [13.063, 0.364, 10.618], [5.778, 2.405, 2.527], [12.189, 8.091, 8.175], [11.219, 3.61, 11.12], [6.735, 0.958, 4.283], [11.198, 6.554, 6.489], [12.469, 9.971, 6.578], [8.532, 11.38, 2.843], [4.889, 5.307, 0.888], [5.763, 9.367, 2.14], [6.214, 8.401, 13.838], [10.74, 1.203, 11.058], [12.601, 4.378, 0.991], [13.4, 3.325, 4.964], [5.532, 12.742, 4.446], [6.427, 9.595, 9.899], [3.774, 4.582, 9.351], [8.982, 7.808, 6.324], [9.384, 4.736, 4.18]], "Ge": [[2.322, 12.612, 11.19], [2.017, 7.964, 7.302], [4.78, 13.385, 6.7], [6.076, 3.24, 11.335], [0.724, 9.444, 5.713], [9.823, 8.797, 8.473], [9.471, 10.796, 5.209], [1.191, 4.4, 8.932], [13.213, 3.527, 12.661], [12.703, 8.782, 2.557], [3.213, 13.179, 3.665], [11.697, 5.823, 4.054], [10.474, 11.263, 1.437], [1.536, 11.237, 9.131], [12.718, 12.327, 12.047], [4.187, 12.546, 0.042], [1.127, 1.48, 5.497], [5.885, 1.132, 0.461], [9.672, 10.066, 11.789], [13.424, 8.182, 11.738], [13.119, 11.855, 8.155], [10.772, 6.786, 13.951], [8.829, 13.671, 3.682], [5.65, 7.623, 8.664], [13.654, 2.764, 2.562], [3.919, 1.805, 6.941], [10.714, 1.286, 3.337], [7.516, 6.306, 7.642], [10.509, 4.569, 7.676], [10.732, 12.771, 13.442], [1.679, 11.797, 5.29], [7.273, 10.954, 8.034], [5.48, 3.401, 7.983], [3.472, 1.672, 3.025]], "Se": [[9.641, 3.212, 2.339], [3.318, 3.095, 4.993], [9.623, 11.185, 8.431], [11.966, 10.274, 10.952], [0.545, 7.957, 3.862], [3.746, 0.859, 13.431], [8.896, 12.272, 12.016], [3.725, 2.979, 11.116], [9.314, 13.163, 5.921], [9.742, 9.27, 0.123], [6.402, 12.81, 0.852], [11.356, 6.874, 11.516], [6.47, 4.657, 6.252], [6.453, 5.611, 11.592], [7.42, 2.258, 12.983], [0.781, 11.467, 12.785], [13.772, 13.062, 6.047], [10.606, 7.967, 3.261], [12.239, 3.481, 8.931], [0.997, 5.807, 6.931], [7.023, 2.3, 9.374], [4.333, 7.843, 6.69], [4.122, 11.154, 12.142], [1.896, 2.854, 1.662], [3.213, 11.555, 7.171], [12.703, 0.604, 2.2], [0.368, 1.437, 12.378], [0.862, 5.305, 12.324], [8.941, 5.293, 9.272], [6.366, 13.148, 8.422], [2.699, 11.833, 1.771], [1.889, 8.842, 9.507], [10.639, 1.153, 13.462], [7.066, 10.055, 5.874], [12.662, 11.138, 2.399], [1.707, 1.95, 7.955]]}}, "structure_relaxed_by_dft": {"cubic_cell_side_angstrom": 13.881, "positions_angstrom": {"As": [[0.677, 5.95, 0.649], [11.455, 1.729, 5.566], [3.811, 7.368, 13.732], [4.32, 6.106, 3.167], [3.534, 8.296, 2.176], [6.652, 7.064, 3.186], [7.025, 6.073, 0.878], [9.396, 3.001, 5.955], [4.412, 6.564, 10.52], [8.426, 8.224, 10.517], [13.029, 7.862, 0.32], [13.002, 0.313, 10.513], [5.777, 2.595, 2.505], [12.086, 8.005, 8.142], [11.201, 3.606, 11.042], [6.756, 1.111, 4.257], [11.093, 6.512, 6.398], [12.347, 9.891, 6.555], [8.412, 11.341, 2.83], [4.668, 5.202, 0.837], [5.872, 9.209, 2.102], [6.205, 8.208, 13.683], [10.692, 1.203, 10.974], [12.57, 4.433, 0.912], [13.287, 3.287, 4.971], [5.478, 12.839, 4.368], [6.366, 9.488, 9.812], [3.703, 4.549, 9.329], [8.892, 7.759, 6.252], [9.263, 4.656, 4.109]], "Ge": [[2.388, 12.531, 11.156], [2.03, 7.879, 7.286], [4.795, 13.343, 6.684], [6.037, 3.227, 11.271], [0.694, 9.349, 5.745], [9.716, 8.716, 8.437], [9.371, 10.727, 5.16], [1.122, 4.295, 8.899], [13.235, 3.507, 12.526], [12.64, 8.703, 2.578], [3.097, 13.243, 3.673], [11.587, 5.706, 3.981], [10.388, 11.224, 1.475], [1.648, 11.172, 9.077], [12.648, 12.227, 11.987], [4.192, 12.49, 0.11], [1.134, 1.414, 5.422], [5.842, 1.243, 0.492], [9.559, 10.024, 11.748], [13.382, 8.202, 11.622], [13.14, 11.717, 8.161], [10.77, 6.758, 0.002], [8.786, 13.608, 3.651], [5.594, 7.528, 8.555], [13.584, 2.818, 2.537], [3.868, 1.791, 6.933], [10.713, 1.244, 3.29], [7.446, 6.224, 7.561], [10.401, 4.525, 7.595], [10.677, 12.706, 13.416], [1.632, 11.694, 5.266], [7.191, 10.885, 7.975], [5.409, 3.411, 7.922], [3.472, 1.787, 2.945]], "Se": [[9.64, 3.166, 2.257], [3.227, 3.09, 5.004], [9.537, 11.114, 8.394], [11.826, 10.202, 10.844], [0.563, 7.863, 3.869], [3.685, 0.89, 13.429], [8.786, 12.223, 12.011], [3.697, 2.903, 11.06], [9.245, 13.1, 5.912], [9.666, 9.232, 0.157], [6.38, 12.858, 0.972], [11.361, 6.787, 11.423], [6.378, 4.609, 6.131], [6.404, 5.587, 11.554], [7.422, 2.195, 12.855], [0.8, 11.32, 12.674], [13.644, 12.986, 6.061], [10.517, 7.818, 3.142], [12.138, 3.372, 8.808], [0.958, 5.749, 6.919], [6.976, 2.308, 9.294], [4.286, 7.813, 6.561], [4.207, 11.083, 12.129], [1.895, 3.084, 1.664], [3.248, 11.49, 7.105], [12.762, 0.59, 2.211], [0.494, 1.428, 12.172], [0.949, 5.288, 12.173], [8.851, 5.236, 9.232], [6.317, 13.069, 8.469], [2.687, 11.781, 1.81], [2.009, 8.77, 9.484], [10.655, 1.186, 13.39], [6.905, 10.093, 5.785], [12.546, 11.052, 2.554], [1.642, 1.842, 7.937]]}}, "run_times": ["melt and quench on a learned NEP in LAMMPS, and an anneal on PET-MAD-S 1.6, 6 runs (100 atoms): 1,169 to 1,237 s each on 4 vCPUs (AMD EPYC).", "r²SCAN+rVV10 relaxation in VASP, 6 runs (100 atoms): 364 to 1,010 s each on 16 vCPUs (AMD EPYC).", "r²SCAN response to a field in VASP, 4 runs (100 atoms): 1,515 to 2,837 s each on 16 vCPUs (AMD EPYC, Intel Xeon).", "r²SCAN+rVV10 force constants in VASP, 4 runs (100 atoms): 293 to 805 s each on 16 vCPUs (AMD EPYC, Intel Xeon).", "r²SCAN+rVV10 elastic constants in VASP, 6 runs (100 atoms): 921 to 1,264 s each on 16 vCPUs (AMD EPYC).", "HSE06 levels in VASP, 4 runs (100 atoms): 172 to 192 s each on 16 vCPUs (AMD EPYC, Intel Xeon).", "r²SCAN optical spectrum in VASP, 4 runs (100 atoms): 429 to 791 s each on 16 vCPUs (AMD EPYC, Intel Xeon)."]}